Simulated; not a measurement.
{"series": "Permittivity and gap: anatase TiO₂ with n times 1 Be for Ti and 2 Ta for Ti, in the lowest arrangement found, stress-free", "what_changes": "the share", "about": "These values are gathered from the members' own records, and the series may have further members that aren't given here. A pair of members is compared in the methods that have both. The methods disagree on it if two put it in opposite orders, each by more than any stated margin, and it's otherwise too close to tell if one is within that margin. Signs are counted likewise. A percentage is null where the mean size is within the margin. Agreement between methods doesn't show that they're right.", "quantities": [{"quantity": "1000 over the mean static permittivity", "methods_and_checks": [{"for": ["n = 0"], "about": "DFT in VASP at 0 K, in small ordered cells, from structures that the learned potential PET-MAD proposed. Each functional has its own relaxations. A ferroelectric cell's permittivity is that of one frozen domain. So a dopant or strain that makes it more polar can lower it here, and yet raise it at room temperature, by bringing the Curie point nearer. No such permittivity has a check against measurements. Of the checks against measurements that bear on such cells, r²SCAN+rVV10 passed 1 and missed 2, as the members' records say."}, {"for": ["n = 1 in 16 formula units, Ti₁₃BeTa₂O₃₂", "n = 1 in 8 formula units, Ti₅BeTa₂O₁₆"], "about": "DFT in VASP at 0 K, in small ordered cells, from structures that the learned potential PET-MAD proposed. Each functional has its own relaxations. A ferroelectric cell's permittivity is that of one frozen domain. So a dopant or strain that makes it more polar can lower it here, and yet raise it at room temperature, by bringing the Curie point nearer. No such permittivity has a check against measurements. Of the checks against measurements that bear on such cells, r²SCAN+rVV10 passed 1 and missed 3, as the members' records say. It missed the check of changes with doping and alloying. A doped cell is one arrangement in one shape of cell, either of which can decide the sign of a change."}], "members": [{"member": "n = 0", "r²SCAN+rVV10": 21.0, "PBEsol": 19.3, "LDA": 22.4}, {"member": "n = 1 in 16 formula units, Ti₁₃BeTa₂O₃₂", "note": "By formal charges, its ions' shifts give a polarisation in µC/cm² of 6.2 in r²SCAN+rVV10, 6 in PBEsol and 5.8 in the LDA. Its own record lists a doubt.", "r²SCAN+rVV10": 22.2, "PBEsol": 20.0, "LDA": 23.8}, {"member": "n = 1 in 8 formula units, Ti₅BeTa₂O₁₆", "note": "As the cell repeats, its added Ta and Be atoms form endless sheets of sites under 4 Å apart. By formal charges, its ions' shifts give a polarisation in µC/cm² of 10.2 in r²SCAN+rVV10, 9.8 in PBEsol and 9.3 in the LDA. Its own record lists a doubt.", "r²SCAN+rVV10": 26.8, "PBEsol": 24.2, "LDA": 28.8}], "agreement": {"margin": 0.4, "all methods": {"on_each_member's_sign": {"agree": 3, "disagree": 0}, "on_each_pair's_order": {"agree": 3, "disagree": 0}}, "PBEsol against r²SCAN+rVV10": {"on_each_member's_sign": {"agree": 3, "disagree": 0}, "on_each_pair's_order": {"agree": 3, "disagree": 0}, "mean_difference": -2.17, "mean_absolute_difference_as_percent_of_the_mean_size": 9.3, "mean_absolute_difference_in_changes_between_members_as_percent_of_their_mean_size": 15.5}, "LDA against r²SCAN+rVV10": {"on_each_member's_sign": {"agree": 3, "disagree": 0}, "on_each_pair's_order": {"agree": 3, "disagree": 0}, "mean_difference": 1.67, "mean_absolute_difference_as_percent_of_the_mean_size": 7.1, "mean_absolute_difference_in_changes_between_members_as_percent_of_their_mean_size": 10.3}}}, {"quantity": "the permittivity between fields of ±1 MV/cm along the most polarisable axis", "methods_and_checks": [{"for": ["n = 0"], "about": "DFT in VASP at 0 K, in small ordered cells, from structures that the learned potential PET-MAD proposed. Each functional has its own relaxations. Of the checks against measurements that bear on such cells, r²SCAN+rVV10 passed none and missed 1, as the members' records say."}, {"for": ["n = 1 in 16 formula units, Ti₁₃BeTa₂O₃₂", "n = 1 in 8 formula units, Ti₅BeTa₂O₁₆"], "about": "DFT in VASP at 0 K, in small ordered cells, from structures that the learned potential PET-MAD proposed. Each functional has its own relaxations. Of the checks against measurements that bear on such cells, r²SCAN+rVV10 passed none and missed 1, as the members' records say. A doped cell is one arrangement in one shape of cell, either of which can decide the sign of a change."}], "members": [{"member": "n = 0", "r²SCAN+rVV10": 57.3, "PBEsol": 62.6, "LDA": 53.1}, {"member": "n = 1 in 16 formula units, Ti₁₃BeTa₂O₃₂", "note": "Its own record lists a doubt.", "r²SCAN+rVV10": 58.3, "PBEsol": 65.3, "LDA": 53.2}, {"member": "n = 1 in 8 formula units, Ti₅BeTa₂O₁₆", "note": "As the cell repeats, its added Ta and Be atoms form endless sheets of sites under 4 Å apart. Its own record lists a doubt.", "r²SCAN+rVV10": 48.3, "PBEsol": 54.3, "LDA": 43.9}], "agreement": {"margin": 1.6, "all methods": {"on_each_member's_sign": {"agree": 3, "disagree": 0}, "on_each_pair's_order": {"agree": 2, "disagree": 0, "too_close_to_tell": 1}}, "PBEsol against r²SCAN+rVV10": {"on_each_member's_sign": {"agree": 3, "disagree": 0}, "on_each_pair's_order": {"agree": 2, "disagree": 0, "too_close_to_tell": 1}, "mean_difference": 6.1, "mean_absolute_difference_as_percent_of_the_mean_size": 11.2, "mean_absolute_difference_in_changes_between_members_as_percent_of_their_mean_size": 17.0}, "LDA against r²SCAN+rVV10": {"on_each_member's_sign": {"agree": 3, "disagree": 0}, "on_each_pair's_order": {"agree": 2, "disagree": 0, "too_close_to_tell": 1}, "mean_difference": -4.57, "mean_absolute_difference_as_percent_of_the_mean_size": 8.4, "mean_absolute_difference_in_changes_between_members_as_percent_of_their_mean_size": 9.0}}}, {"quantity": "the gap, in eV", "methods_and_checks": [{"for": ["n = 0"], "about": "DFT in VASP at 0 K, in small ordered cells, from structures that the learned potential PET-MAD proposed. Each functional has its own relaxations, but for the hybrids and any G₀W₀, which are on the r²SCAN+rVV10 structures. Of the checks against measurements that bear on such cells, HSE06 passed 1 and missed none, as the members' records say."}, {"for": ["n = 1 in 16 formula units, Ti₁₃BeTa₂O₃₂", "n = 1 in 8 formula units, Ti₅BeTa₂O₁₆"], "about": "DFT in VASP at 0 K, in small ordered cells, from structures that the learned potential PET-MAD proposed. Each functional has its own relaxations, but for the hybrids and any G₀W₀, which are on the r²SCAN+rVV10 structures. Of the checks against measurements that bear on such cells, HSE06 passed 1 and missed none, as the members' records say. A doped cell is one arrangement in one shape of cell, either of which can decide the sign of a change."}], "members": [{"member": "n = 0", "r²SCAN+rVV10": 2.55, "PBEsol": 2.14, "LDA": 2.11, "HSE06": 3.69, "dielectric-dependent hybrid": 3.5, "G₀W₀": 3.91}, {"member": "n = 1 in 16 formula units, Ti₁₃BeTa₂O₃₂", "note": "Its own record lists a doubt.", "r²SCAN+rVV10": 2.56, "PBEsol": 2.16, "LDA": 2.14, "HSE06": 3.71, "dielectric-dependent hybrid": 3.61}, {"member": "n = 1 in 8 formula units, Ti₅BeTa₂O₁₆", "note": "As the cell repeats, its added Ta and Be atoms form endless sheets of sites under 4 Å apart. Its own record lists a doubt.", "r²SCAN+rVV10": 2.65, "PBEsol": 2.24, "LDA": 2.25, "HSE06": 3.8, "dielectric-dependent hybrid": 3.82}], "agreement": {"margin": 0.02, "all methods": {"on_each_member's_sign": {"agree": 3, "disagree": 0}, "on_each_pair's_order": {"agree": 2, "disagree": 0, "too_close_to_tell": 1}}, "PBEsol against r²SCAN+rVV10": {"on_each_member's_sign": {"agree": 3, "disagree": 0}, "on_each_pair's_order": {"agree": 2, "disagree": 0, "too_close_to_tell": 1}, "mean_difference": -0.407, "mean_absolute_difference_as_percent_of_the_mean_size": 15.7, "mean_absolute_difference_in_changes_between_members_as_percent_of_their_mean_size": 10.0}, "LDA against r²SCAN+rVV10": {"on_each_member's_sign": {"agree": 3, "disagree": 0}, "on_each_pair's_order": {"agree": 2, "disagree": 0, "too_close_to_tell": 1}, "mean_difference": -0.42, "mean_absolute_difference_as_percent_of_the_mean_size": 16.2, "mean_absolute_difference_in_changes_between_members_as_percent_of_their_mean_size": 40.0}, "HSE06 against r²SCAN+rVV10": {"on_each_member's_sign": {"agree": 3, "disagree": 0}, "on_each_pair's_order": {"agree": 2, "disagree": 0, "too_close_to_tell": 1}, "mean_difference": 1.15, "mean_absolute_difference_as_percent_of_the_mean_size": 44.3, "mean_absolute_difference_in_changes_between_members_as_percent_of_their_mean_size": 10.0}, "dielectric-dependent hybrid against r²SCAN+rVV10": {"on_each_member's_sign": {"agree": 3, "disagree": 0}, "on_each_pair's_order": {"agree": 2, "disagree": 0, "too_close_to_tell": 1}, "mean_difference": 1.06, "mean_absolute_difference_as_percent_of_the_mean_size": 40.9, "mean_absolute_difference_in_changes_between_members_as_percent_of_their_mean_size": 220.0}}}]}